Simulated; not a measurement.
{"formula": "Fe2Sn(PO4)3", "space_group": "R-3c", "property": "effective masses", "method": {"name": "r²SCAN+U without spin–orbit coupling or phonons, as the bare bands' conductivity masses, averaged over each edge's carriers at 300 K", "program": "The DFT code and BoltzTraP2 26.3.1"}, "notes": ["A carrier's mass is the harmonic mean over directions.", "The distance to the next band is the least at one k-point, among the states within 0.1 eV of the edge.", "The moments are held in their order, which a real crystal may have lost at 300 K. Another order, even of nearly the same energy, can halve or double a heavy mass.", "These masses can depend strongly on the U, and with the same U two codes differed by a quarter in one of our tests. Real carriers in such a crystal may hop as small polarons, which are left out.", "Coordinates of k are in the reciprocal axes of the conventional cell.", "The remaining notes are on the crystal's structure and ground state.", "In our tests on oxides, the gap in r²SCAN with a U missed measured ones by 0.5 eV on average, and was about as often too wide as too narrow.", "r²SCAN+U can choose the wrong magnetic order, or give one to a crystal that really has none."], "caution": "Some of these results are doubtful; see the notes after them.", "values": {"electron_mass_mₑ": 2.7, "electron_masses_by_direction_mₑ": {"in the ab plane": 3.2, "along c": 2.0}, "electron_density_of_states_mass_mₑ": 2.2, "effective_density_of_conduction_states_at_300_K_per_cm3": 8.4e+19, "conduction_bottom_at": "Γ", "distance_to_the_next_conduction_band_of_its_spin_eV": 0.53, "hole_mass_mₑ": 4.3, "hole_masses_by_direction_mₑ": {"in the ab plane": 6.2, "along c": 2.7}, "hole_density_of_states_mass_mₑ": 3.4, "effective_density_of_valence_states_at_300_K_per_cm3": 1.6e+20, "valence_top_at": "zone-boundary point k = (0, 0, 1.5)", "distance_to_the_next_valence_band_of_its_spin_eV": 1.75}, "structure": {"cell": {"a": 8.605, "c": 21.36}, "sites": [["Fe", "12c", 0, 0, 0.1486], ["Sn", "6b", 0, 0, 0], ["P", "18e", 0.2931, 0, 0.25], ["O", "36f", 0.0001, 0.1976, 0.1905], ["O", "36f", 0.017, 0.1822, 0.9204]], "relaxed_in": "r²SCAN+U (U = 2.5 eV on Fe)", "starting_structure": "a calculated one from the Alexandria database"}, "ground_state": {"method": "r²SCAN+U", "program": "dft", "energy_above_hull_meV_per_atom": 101, "magnetic_order": "antiferromagnetic"}, "notes_on_the_results": {"notes": ["The gap of these bands, 0.46 eV, is well under HSE06's, 1.18, but HSE06 can overstate the gaps of such compounds, so either may be the nearer.", "The real crystal may be a metal, without these band edges."], "on_the_method": {"known_error": "We have no test on magnets or on bands as narrow as its holes', whose masses depend strongly on the functional and the U, and whose real carriers often hop as small polarons."}}, "run_times": {"this_property": ["r²SCAN+U single point with band energies, 5 runs (36 atoms, 108 k-points, spin-polarised): from 20 s (bands at 18 k-points) to 2.8 min (bands at 320 k-points) on 16 vCPUs (AMD EPYC), summing to 7.5 min.", "BoltzTraP2, band interpolation and Boltzmann transport (36 atoms, 4 bands, 175 irreducible k-points): 4 s on 4 vCPUs (AMD EPYC).", "Together these used 2.0 vCPU-hours."]}}